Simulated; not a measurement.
{"formula": "KCrSn2Cl8", "space_group": "P-1", "property": "refractive index and optical absorption", "method": {"name": "r²SCAN+U+rVV10 by independent particles, moved to HSE06's gap, without excitons, local fields, phonons or spin–orbit coupling", "program": "dft", "known_error": "We have no test on magnets, and in our tests on 54 other crystals with direct gaps over 1.2 eV, it missed the refractive index measured below the gap by 3% on average."}, "notes": ["In a magnet one shift for all transitions is crude, and those within an ion's own shell, which colour many such crystals, are missing.", "The onsets share the error of HSE06's gap. In our tests on 44 magnetic insulators of 3d metals, HSE06 missed the measured gap, mostly an edge of absorption, by 0.7 eV on average, and was usually too wide.", "Coordinates of k are in the reciprocal axes of the conventional cell.", "The remaining notes are on the crystal's structure and ground state.", "In our tests on five chlorides and bromides, the gap in r²SCAN with a U was up to 1.5 eV too narrow.", "r²SCAN+U+rVV10 can choose the wrong magnetic order, or give one to a crystal that really has none."], "caution": "The crystal's structure or ground state is in some doubt; see the notes after the results.", "structure": {"cell": {"a": 6.385, "b": 6.483, "c": 8.133, "alpha": 88.26, "beta": 71.7, "gamma": 97.18}, "sites": [["K", "1a", 0, 0, 0], ["Cr", "1b", 0, 0, 0.5], ["Sn", "2i", 0.3577, 0.4587, 0.2742], ["Cl", "2i", 0.0994, 0.7046, 0.6128], ["Cl", "2i", 0.2176, 0.2094, 0.6326], ["Cl", "2i", 0.2536, 0.5638, 0.0011], ["Cl", "2i", 0.317, 0.0404, 0.2413]], "relaxed_in": "r²SCAN+U+rVV10 (U = 1 eV on Cr)", "starting_structure": "a calculated one from the Alexandria database"}, "values": {"refractive_index_at_long_wavelengths": 1.99, "electronic_permittivity": 3.94, "refractive_index_at_589_nm": 2.06, "refractive_index_at_589_nm_by_polarisation": {"at 42° from a": 2.01, "at 15° from c": 2.05, "at 48° from b": 2.11}, "birefringence_at_long_wavelengths": 0.08, "birefringence_at_589_nm": 0.097, "abbe_number": 17, "onset_of_direct_absorption_at_1_per_μm_eV": 3.18, "onset_above_band_gap_eV": 0.21, "onset_of_direct_absorption_at_10_per_μm_eV": 4.4, "direct_absorption_at_589_nm_per_μm": 0, "efficiency_of_an_ideal_solar_cell_0.5_μm_thick_by_direct_absorption_percent": 3.1}, "ground_state": {"method": "r²SCAN+U+rVV10", "program": "dft", "energy_above_hull_meV_per_atom": 34, "magnetic_order": "ferromagnetic", "kind_of_order_is_decided_in_this_method": false}, "notes_on_the_results": {"notes": ["Every transition is moved up by 0.91 eV, which makes the least direct gap 3.06 eV, as in HSE06. The band gap in HSE06 is 2.97 eV, and without a phonon or the flip of a spin nothing is absorbed between the two.", "The transition across r²SCAN+U+rVV10's least direct gap, at a point near k = (0.43, 0.35, 0.42), is weak: its Kane energy 2|p|²/m is 0.03 eV, as a mean over polarisations. The first transition at that point whose mean Kane energy is 1 eV or more lies 1.80 eV higher.", "Some polarisation reaches 1 per μm at 3.08 eV, and at 3.94 eV all of them do, a spread of 0.87 eV. The first polarisation lies at 50° from c and the last at 52° from c, 77° apart.", "Up to 10 eV, the mean ε₂, smoothed by 0.1 eV, has a peak of 8.3 at 6.5 eV.", "Sunlight (AM1.5G) offers 2.0 mA/cm² above the band gap of 2.97 eV, of which a film 500 nm thick on a mirror, with no reflection at its front, absorbs 1.2 by direct transitions. With only the radiative loss of a perfect absorber with that gap, a film's efficiency would be 3.1%.", "The remaining notes are on the crystal's structure and ground state.", "The crystal's relaxation moved far from the starting structure.", "The magnetic order is undecided, since the lowest states are too close to rank with confidence.", "The gap depends on the order: in r²SCAN+U+rVV10 and on the same k-points, another state, with opposed spins and no net moment, has a gap that is 0.07 eV wider."]}, "run_times": {"this_property": ["HSE06 single point with band energies (12 atoms, 24 k-points, bands at 7 k-points, spin-polarised): 61 s on 16 vCPUs (Intel Xeon).", "r²SCAN+U+rVV10 single point with independent-particle optics (12 atoms, 144 k-points, 72-point k-mesh for the optics, 118 bands, k·p interpolation between the k-points, spin-polarised): 90 s on 16 vCPUs (Intel Xeon).", "r²SCAN+U+rVV10 single point with independent-particle optics (12 atoms, 144 k-points, 1 k-point for the optics, 27 empty bands, spin-polarised): 87 s on 16 vCPUs (Intel Xeon).", "Together these used 63 vCPU-minutes."]}}